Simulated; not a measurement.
{"formula": "GdZnInTe3", "space_group": "Cmcm", "property": "relaxed structure and formation energy", "method": {"name": "r²SCAN+rVV10", "program": "dft"}, "notes": ["A learned potential took the relaxation's first steps, and DFT finished it. No distortion of lower symmetry was looked for, except any that an order of spins or orbitals brings, so the crystal may be unstable against one.", "The values with spin–orbit coupling rest on a further run, with no atom moved and the spins started along c. All the others leave it out.", "The hull is built from a list of measured and predicted phases of these elements, in the same method. Most of those were relaxed by a learned potential and then loosely by DFT, which in a few left the potential's cell as it was.", "A label such as Te1 counts that element's sites, in the structure's order.", "Our list of phases has no other structure of this formula, so none was compared.", "Its gap is called direct or indirect in the zone of the magnetic cell, which is twice as large as the crystal's primitive cell and folds its bands.", "Without spin–orbit coupling, a narrow gap in r²SCAN+rVV10 of a compound of Sb, Te, Hg or Tl can be too wide as well as too narrow.", "r²SCAN+rVV10 can choose the wrong magnetic order, or give one to a crystal that really has none."], "values": {"formation_energy_eV_per_atom": -0.9, "energy_above_hull_meV_per_atom": 38, "cohesive_energy_eV_per_atom": 3.59, "band_gap_eV": 1.2, "gap_is_direct": false, "least_direct_gap_eV": 1.28, "density_g_per_cm3": 6.39, "volume_Å3_per_atom": 31.19, "magnetic_order": "antiferromagnetic", "kind_of_order_is_decided_in_this_method": true, "net_moment_μB_per_formula_unit": 0.0, "formation_energy_with_spin_orbit_eV_per_atom": -0.891, "band_gap_with_spin_orbit_eV": 1.11, "dimensions_of_bonding": 3, "is_polar": false, "nearest_neighbours_Å": {"Zn–Te": 2.65, "Gd–Te": 3.1, "In–Te": 3.42}, "neighbours": {"Gd": "6 Te at 3.10 Å and 4 Zn at 3.64 Å [GdTe₆ octahedron]", "Zn": "4 Te (2 at 2.65 and 2 at 2.73 Å) and 4 Gd at 3.64 Å [ZnTe₄ tetrahedron, angles 105 to 111°]", "In": "8 Te (4 at 3.42, 2 at 3.47 and 2 at 4.04 Å) and 2 Zn at 3.81 Å [1 more Te at 4.80 Å]", "Te1": "2 Zn at 2.73 Å (105° apart), 2 Gd at 3.10 Å and 2 In at 3.47 Å", "Te2": "1 Zn at 2.65 Å, 2 Gd at 3.10 Å and 3 In (2 at 3.42 and 1 at 4.04 Å)"}, "lowest_mixture_of_other_formulas": [{"formula": "Gd2Te3", "space_group": "Pnma", "share_of_atoms": 0.417, "formation_energy_eV_per_atom": -1.648, "structure_is_from": "the Materials Project"}, {"formula": "ZnTe", "space_group": "F-43m", "share_of_atoms": 0.333, "formation_energy_eV_per_atom": -0.534, "structure_is_from": "the Materials Project"}, {"formula": "In4Te3", "space_group": "Pnnm", "share_of_atoms": 0.194, "formation_energy_eV_per_atom": -0.377, "structure_is_from": "the Materials Project"}, {"formula": "In", "share_of_atoms": 0.056}], "energy_above_that_mixture_meV_per_atom": 38}, "structure": {"cell": {"a": 4.328, "b": 15.018, "c": 11.516}, "sites": [["Gd", "4a", 0, 0, 0], ["Zn", "4c", 0, 0.4657, 0.25], ["In", "4c", 0, 0.7566, 0.25], ["Te", "4c", 0, 0.0763, 0.25], ["Te", "8f", 0, 0.3612, 0.0649]], "relaxed_in": "r²SCAN+rVV10", "before_relaxation": {"source": "a calculated one from the Open Quantum Materials Database", "space_group": "Cmcm", "cell": {"a": 4.351, "b": 15.294, "c": 11.585}, "sites": [["Gd", "4a", 0, 0, 0], ["Zn", "4c", 0, 0.4649, 0.25], ["In", "4c", 0, 0.7568, 0.25], ["Te", "4c", 0, 0.0757, 0.25], ["Te", "8f", 0, 0.3623, 0.0631]]}}, "notes_on_the_results": {"notes": ["Through its 6 Te, Gd shares edges with 2 Gd, 4 Zn and 6 In, and corners with 2 Gd (Gd–Te–Gd 137°) and 4 In. Through its 4 Te, Zn shares edges with 4 Gd and 3 In, and corners with 2 Zn (Zn–Te–Zn 105°) and 4 In. Through its 8 Te, In shares faces with 2 In, edges with 6 Gd, 3 Zn and 4 In, and corners with 4 Gd and 4 Zn.", "The formation energy is relative to ferromagnetic hcp Gd, hcp Zn, fcc In and trigonal Te."], "on_the_method": {"known_error": "On compounds with a large volume per atom in our tests, it missed measured formation enthalpies by 0.06 eV per atom and volumes by 1.7% on average. Its competing phases and elements may have used any of our builds. Put on one zero, their energies agreed within 0.13 meV per atom in nine of ten, but about one magnetic run in fifty ended in another state."}}, "run_times": {"relaxation_and_ground_state": ["The learned potential PET-OMat, first guess at the structure, which DFT may not use (12 atoms): 8 s on 4 vCPUs (AMD EPYC).", "r²SCAN+rVV10 single point, 7 runs (spin-polarised): from 21 s (12 atoms, 24 k-points, light settings) to 34 s (24 atoms, 12 k-points, light settings) on 4 vCPUs (Intel Xeon), summing to 3.1 min.", "r²SCAN+rVV10 single point, 5 runs (24 atoms, spin-polarised, light settings): from 9 s to 24 s (both of those: 24 k-points) on 16 vCPUs, summing to 84 s.", "r²SCAN+rVV10 relaxation, 4 runs (spin-polarised): from 32 s (12 atoms, 144 k-points, 4 steps) to 89 s (24 atoms, 72 k-points, 4 steps) on 16 vCPUs (Intel Xeon), summing to 3.4 min.", "r²SCAN+rVV10 single point with band energies, 5 runs (24 atoms, spin-polarised): from 24 s (8 k-points, bands at 13 k-points) to 3.0 min (72 k-points, bands at 69 k-points) on 16 vCPUs (Intel Xeon), summing to 6.7 min.", "r²SCAN+rVV10+SOC single point with band energies (24 atoms, 8 k-points, bands at 13 k-points): 3.5 min on 16 vCPUs (Intel Xeon).", "Together these used 4.2 vCPU-hours."]}}